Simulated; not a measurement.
{"formula": "SrAuScTe3", "space_group": "Cmcm", "property": "electric field gradients and quadrupole couplings", "method": {"name": "r²SCAN+rVV10", "program": "dft", "known_error": "These runs use's own PAW data, which differ from the ground state's."}, "notes": ["The gradients are for atoms at rest. Vzz is the tensor's principal value of largest size. A coupling is the size of eQVzz/h, for the isotope's tabulated quadrupole moment Q (Stone, IAEA, INDC(NDS)-0833, 2021). A site's number counts its element's sites in the structure's order.", "Spin–orbit coupling is left out, which can move the gradients at and beside Au and Te. In our tests it moved some heavy elements' by next to nothing, and Bi's in Bi₂Se₃ by over half.", "The remaining notes are on the crystal's structure and ground state.", "Without spin–orbit coupling, a narrow gap in r²SCAN+rVV10 of a compound of Sb, Te, Hg or Tl can be too wide as well as too narrow.", "With spin–orbit coupling a gap in r²SCAN+rVV10 is usually too narrow, so it needn't be nearer the real one than the gap without."], "caution": "Some of these results are doubtful; see the notes after them.", "structure": {"cell": {"a": 4.273, "b": 14.382, "c": 11.14}, "sites": [["Sr", "4c", 0, 0.2331, 0.25], ["Au", "4c", 0, 0.539, 0.25], ["Sc", "4a", 0, 0, 0], ["Te", "4c", 0, 0.9151, 0.25], ["Te", "8f", 0, 0.3606, 0.5441]], "relaxed_in": "r²SCAN+rVV10", "starting_structure": "a calculated one from the Alexandria database"}, "values": {"sites": {"Sr": {"Vzz_1e21_V_per_m2": -1.3, "asymmetry": 0.86, "isotope": "87Sr", "quadrupole_coupling_size_MHz": 9.58, "highest_NQR_line_MHz": 1.5}, "Au": {"Vzz_1e21_V_per_m2": 6.64, "asymmetry": 0.54, "Vzz_axis": "along a", "isotope": "197Au", "quadrupole_coupling_size_MHz": 87.8, "highest_NQR_line_MHz": 46.0}, "Sc": {"Vzz_1e21_V_per_m2": 1.78, "asymmetry": 0.64, "isotope": "45Sc", "quadrupole_coupling_size_MHz": 9.46, "highest_NQR_line_MHz": 1.94}, "Te1": {"Vzz_1e21_V_per_m2": -11.8, "asymmetry": 0.31}, "Te2": {"Vzz_1e21_V_per_m2": 23.6, "asymmetry": 0.22}}}, "ground_state": {"method": "r²SCAN+rVV10", "program": "dft", "energy_above_hull_meV_per_atom": 54, "magnetic_order": "none"}, "notes_on_the_results": {"notes": ["By Löwdin's projections in the DFT code, Au's d orbitals hold 9.75 electrons, and dxy + dx²−y² − (dxz + dyz)/2 − dz² is −0.01, with z along the axis of Vzz. These counts move charge from anions to cations, so they compare only between sites with like neighbours, and to about 0.03 electron. A positive imbalance makes Vzz more positive, but uneven p orbitals, which aren't counted, often outweigh it.", "The gradient at Au is less sure than the known error says. Those of linear gold(I) were 11 to 38% too small, and those of square-planar gold(III) up to 1.9 mm/s off, most of all where the measured one is near zero.", "Where the asymmetry is near 1, Vzz's sign and axis say little."]}, "run_times": {"this_property": ["r²SCAN+rVV10 single point with electric field gradients (12 atoms, 108 k-points): 21 s on 4 vCPUs (Intel Xeon).", "r²SCAN+rVV10 single point (12 atoms, 108 k-points): 45 s on 4 vCPUs (AMD EPYC).", "Together these used 4.4 vCPU-minutes."]}}